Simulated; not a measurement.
{"formula": "C10H8BCl2N2", "space_group": "P-1", "property": "orbital make-up of the electronic states", "method": {"name": "r²SCAN+rVV10, with Löwdin's projections of the states", "program": "our DFT code", "known_error": "In our tests on 61 crystals, our DFT code and VASP agreed within 0.05 eV on a centre and 1 point on a share nine times in ten, but another choice of orbitals often changes a share by 10 to 60% of itself, and typically moves a centre by 0.1 eV, or by 0.3 for an early metal's d and 0.7 for a metal's p."}, "notes": ["Our DFT code projects the states on free atoms' orbitals, made orthogonal by Löwdin's method, and our own script averages over energy, so counts and shares are approximate.", "A shell's centre is the mean energy of the middle 80% of its filled states, over all its element's atoms, and its marks are the means around their 10% and 90% points. Its count includes its share of the bonds, so a formally empty shell has one too.", "Energies are from the valence-band top, and states are counted down to −12 eV. A shell may have gaps between its marks, so its centre is a mean and needn't be a level. Weight in a distant band can pull a mark far out, and the centre too.", "The shares of the highest filled and the lowest empty state are means over any states that are degenerate with them. Those within 0.3 eV can differ, since a flatter band nearby can outweigh that state.", "The rest of the states lies in shells that aren't named, such as most elements' outer s, or in no orbital, as between the atoms."], "caution": "Some of these results are doubtful; see the notes after them.", "values": {"filled_shells": {"C 2p": {"electrons_per_atom": 2.5, "centre_eV": -6.77, "lower_mark_eV": -9.8, "upper_mark_eV": -3.4}, "H 1s": {"electrons_per_atom": 0.6, "centre_eV": -7.74, "lower_mark_eV": -10.2, "upper_mark_eV": -5.7}, "B 2p": {"electrons_per_atom": 1.3, "centre_eV": -7.36, "lower_mark_eV": -9.8, "upper_mark_eV": -5.7}, "N 2p": {"electrons_per_atom": 3.0, "centre_eV": -7.34, "lower_mark_eV": -10.8, "upper_mark_eV": -3.5}, "Cl 3p": {"electrons_per_atom": 5.3, "centre_eV": -4.71, "lower_mark_eV": -7.4, "upper_mark_eV": -3.6}}, "shares_within_0.3_eV_of_the_valence_band_top_percent": {"C 2p": 67, "N 2p": 22, "Cl 3p": 5, "B 2p": 3, "the rest": 3}, "shares_within_0.3_eV_of_the_conduction_band_bottom_percent": {"C 2p": 75, "N 2p": 17, "Cl 3p": 4, "B 2p": 2, "the rest": 3}, "shares_of_the_highest_filled_state_percent": {"C 2p": 66, "N 2p": 23, "Cl 3p": 6, "B 2p": 2, "the rest": 3}, "shares_of_the_lowest_empty_state_percent": {"C 2p": 73, "N 2p": 17, "Cl 3p": 4, "B 2p": 3, "the rest": 3}}, "structure": {"cell": {"a": 6.831, "b": 8.61, "c": 9.281, "alpha": 68.48, "beta": 77.07, "gamma": 85.9}, "sites": [["C", "2i", 0.153, 0.2011, 0.3843], ["C", "2i", 0.1732, 0.3663, 0.3601], ["C", "2i", 0.1715, 0.1509, 0.2533], ["C", "2i", 0.2049, 0.2699, 0.1016], ["C", "2i", 0.2235, 0.4366, 0.0808], ["C", "2i", 0.2665, 0.5818, 0.9415], ["C", "2i", 0.2943, 0.6045, 0.7823], ["C", "2i", 0.33, 0.8713, 0.8752], ["C", "2i", 0.3421, 0.7623, 0.6691], ["C", "2i", 0.3608, 0.897, 0.7173], ["H", "2i", 0.1239, 0.1115, 0.5045], ["H", "2i", 0.1619, 0.4116, 0.4561], ["H", "2i", 0.1571, 0.0205, 0.2705], ["H", "2i", 0.2181, 0.2359, -0.0015], ["H", "2i", 0.278, 0.4986, 0.7494], ["H", "2i", 0.34, 0.9701, 0.9191], ["H", "2i", 0.3599, 0.7814, 0.5448], ["H", "2i", 0.3985, 1.0217, 0.6319], ["B", "2i", 0.2279, 0.6695, 0.1641], ["N", "2i", 0.2082, 0.4824, 0.2117], ["N", "2i", 0.284, 0.7172, 0.9857], ["Cl", "2i", 0.0221, 0.2333, 0.7754], ["Cl", "2i", 0.4138, 0.7346, 0.2511]], "relaxed_in": "r²SCAN+rVV10", "starting_structure": "a measured one from the Crystallography Open Database"}, "ground_state": {"method": "r²SCAN+rVV10", "program": "our DFT code", "energy_above_hull_meV_per_atom": 233, "magnetic_order": "none"}, "notes_on_the_results": {"notes": ["What a shell has below the lowest energy that is counted, as in the 2s bands of N, O and F, is left out, so its count can be short. That limit may run through a band here, so the marks and centres of H 1s and N 2p may depend on it.", "The remaining notes are on the crystal's structure and ground state.", "In r²SCAN+rVV10, a gap as narrow as this crystal's is often half the real one, or less."]}, "run_times": {"this_property": ["Our DFT code, r²SCAN+rVV10 single point with density of states (46 atoms, 80 k-points, 441-point k-mesh for the density of states): 1.9 min on 16 vCPUs (AMD EPYC)."]}}